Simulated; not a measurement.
{"formula": "Sr3ZnSn3", "space_group": "C2/m", "property": "relaxed structure and formation energy", "method": {"name": "r²SCAN", "program": "dft", "known_error": "On alloys and other crystals with few anions or none in our tests, it missed measured formation enthalpies by 0.05 eV per atom and volumes by 1.5% on average. Its competing phases and elements may have used any of our builds. Put on one zero, their energies agreed within 0.13 meV per atom in nine of ten, but about one magnetic run in fifty ended in another state."}, "notes": ["A learned potential took the relaxation's first steps, and DFT finished it. No distortion of lower symmetry was looked for, except any that an order of spins or orbitals brings, so the crystal may be unstable against one.", "The values with spin–orbit coupling rest on a further run, with no atom moved. All the others leave it out.", "The hull is built from a list of measured and predicted phases of these elements, in the same method. Most of those were relaxed by a learned potential and then loosely by DFT, which in a few left the potential's cell as it was.", "The states at the Fermi level are averaged over about 0.1 eV.", "A label such as Sr1 counts that element's sites, in the structure's order.", "The formation energy is relative to fcc Sr (ferromagnetic in r²SCAN, unlike the real metal; the moments lower that metal by about 8 meV per Sr atom), hcp Zn and grey Sn.", "Our list of phases has no other structure of this formula, so none was compared.", "r²SCAN puts grey tin, the reference for Sn, about 0.1 eV per atom too far below white tin, the metal (against the real difference in Mehl et al., arXiv:2010.07168). So a metal's formation energy can be about 0.1 eV too high for each Sn atom, as our fit to measured intermetallics also finds, with a wide scatter. That changes its energy above the hull only where elemental Sn is a competing phase."], "structure": {"cell": {"a": 11.766, "b": 5.011, "c": 15.863, "beta": 110.84}, "sites": [["Sr", "4i", 0.0374, 0, 0.3851], ["Sr", "4i", 0.0948, 0, 0.9204], ["Sr", "4i", 0.2447, 0, 0.2299], ["Zn", "4i", 0.2589, 0, 0.6011], ["Sn", "4i", 0.3627, 0, 0.4608], ["Sn", "4i", 0.3837, 0, 0.9228], ["Sn", "4i", 0.4569, 0, 0.762]], "relaxed_in": "r²SCAN", "before_relaxation": {"source": "a calculated one from the Alexandria database", "space_group": "C2/m", "cell": {"a": 11.867, "b": 5.02, "c": 15.903, "beta": 110.71}, "sites": [["Sr", "4i", 0.036, 0, 0.3848], ["Sr", "4i", 0.0958, 0, 0.9203], ["Sr", "4i", 0.2445, 0, 0.2298], ["Zn", "4i", 0.2586, 0, 0.6023], ["Sn", "4i", 0.3622, 0, 0.4602], ["Sn", "4i", 0.3834, 0, 0.923], ["Sn", "4i", 0.4593, 0, 0.7627]]}}, "values": {"formation_energy_eV_per_atom": -0.688, "energy_above_hull_meV_per_atom": 32, "cohesive_energy_eV_per_atom": 3.06, "band_gap_eV": 0.0, "states_at_fermi_level_per_eV_per_atom": 0.17, "unenhanced_sommerfeld_coefficient_mJ_per_K2_per_mol_of_atoms": 0.41, "density_g_per_cm3": 5.2, "volume_Å3_per_atom": 31.22, "magnetic_order": "none", "formation_energy_with_spin_orbit_eV_per_atom": -0.689, "band_gap_with_spin_orbit_eV": 0.0, "states_at_fermi_level_with_spin_orbit_per_eV_per_atom": 0.18, "dimensions_of_bonding": 3, "is_polar": false, "nearest_neighbours_Å": {"Zn–Sn": 2.78, "Sn–Sn": 2.95, "Sr–Sn": 3.39}, "neighbours": {"Sr1": "7 Sn at 3.40 to 3.70 Å, 4 Zn (2 at 3.42, 1 at 3.49 and 1 at 3.57 Å) and 4 Sr (1 at 4.03, 1 at 4.04 and 2 at 4.26 Å)", "Sr2": "7 Sn at 3.39 to 3.54 Å and 8 Sr at 3.86 to 4.59 Å", "Sr3": "6 Sn at 3.42 to 3.48 Å, 2 Zn at 3.68 Å and 6 Sr at 3.86 to 4.33 Å", "Zn": "4 Sn (1 at 2.78, 2 at 2.88 and 1 at 2.89 Å) and 6 Sr at 3.42 to 3.68 Å", "Sn1": "3 Zn (2 at 2.88 and 1 at 2.89 Å), 1 Sn at 3.02 Å and 6 Sr at 3.40 to 3.70 Å", "Sn2": "2 Sn at 2.95 and 2.97 Å (104° apart) and 7 Sr at 3.39 to 3.54 Å", "Sn3": "1 Zn at 2.78 Å, 1 Sn at 2.97 Å (Zn–Sn–Sn 113°) and 7 Sr at 3.44 to 3.51 Å"}, "lowest_mixture_of_other_formulas": [{"formula": "SrSn", "space_group": "Cmcm", "share_of_atoms": 0.571, "formation_energy_eV_per_atom": -0.795, "structure_is_from": "the Materials Project"}, {"formula": "SrZnSn", "space_group": "P6_3/mmc", "share_of_atoms": 0.429, "formation_energy_eV_per_atom": -0.62, "structure_is_from": "the Materials Project"}], "energy_above_that_mixture_meV_per_atom": 32}, "notes_on_the_results": {"notes": ["The relaxed crystal is itself among the listed phases, one from Alexandria.", "No moments survive from a start with parallel spins.", "It has no gap, as the valence and conduction bands overlap, by at least 0.47 eV.", "With spin–orbit coupling it has no gap, as the valence and conduction bands overlap by at least 0.44 eV. Without it there is none, as they overlap by at least 0.47 eV. The two overlaps come from different k-points, so a change in them needn't all be the coupling's."]}, "run_times": {"relaxation_and_ground_state": ["The learned potential PET-MAD, first guess at the structure, which DFT may not use (14 atoms): 11 s on 4 vCPUs (AMD EPYC).", "r²SCAN single point (14 atoms, 25 k-points, spin-polarised): 25 s on 4 vCPUs (AMD EPYC).", "r²SCAN single point, 3 runs (14 atoms): from 8 s (98 k-points, light settings) to 17 s (240 k-points) on 16 vCPUs (AMD EPYC), summing to 36 s.", "r²SCAN relaxation (14 atoms, 120 k-points, 6 steps): 25 s on 16 vCPUs (AMD EPYC).", "r²SCAN single point with band energies, 3 runs (14 atoms, 120 k-points): from 16 s (bands at 34 k-points) to 43 s (bands at 168 k-points) on 16 vCPUs (AMD EPYC), summing to 76 s.", "r²SCAN single point with density of states (14 atoms, 54 k-points, 432-point k-mesh for the density of states): 22 s on 16 vCPUs (AMD EPYC).", "r²SCAN+SOC single point with density of states (14 atoms, 54 k-points, 432-point k-mesh for the density of states): 82 s on 16 vCPUs (AMD EPYC).", "r²SCAN+SOC single point with band energies (14 atoms, 54 k-points, bands at 13 k-points): 26 s on 16 vCPUs (AMD EPYC).", "Together these used 74 vCPU-minutes."]}}